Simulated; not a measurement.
{"formula": "C18H16MnN5O4", "space_group": "P-1", "property": "altermagnetism and spin splitting", "method": {"name": "r²SCAN+rVV10", "program": "dft", "known_error": "Its classing of a given order agreed with a second analysis for all 137 antiferromagnets in our tests, so it is as sure as the calculated order and structure."}, "notes": ["The remaining notes are on the crystal's structure and ground state.", "r²SCAN makes azides too stable beside N₂. So an azide can seem stable though the real one would release energy by giving off N₂.", "Without a U, the gap in r²SCAN+rVV10 of a compound with moments on an open d shell can be several times too narrow.", "r²SCAN+rVV10 can choose the wrong magnetic order, or give one to a crystal that really has none."], "values": {"is_altermagnet": false, "largest_spin_moment_within_a_sphere_μB": 3.15}, "structure": {"cell": {"a": 6.226, "b": 6.582, "c": 11.727, "alpha": 79.23, "beta": 82.77, "gamma": 60.38}, "sites": [["Mn", "1a", 0, 0, 0], ["C", "2i", 0.018, 0.9569, 0.7533], ["C", "2i", 0.1428, 0.0946, 0.7168], ["C", "2i", 0.1814, 0.158, 0.5979], ["C", "2i", 0.1542, 0.2525, 0.1407], ["C", "2i", 0.1719, 0.2484, 0.2702], ["C", "2i", 0.2376, 0.1567, 0.801], ["C", "2i", 0.3122, 0.2789, 0.5611], ["C", "2i", 0.3731, 0.2776, 0.761], ["C", "2i", 0.4093, 0.3366, 0.6436], ["O", "2i", 0.0394, 0.1233, 0.3283], ["O", "2i", 0.2124, 0.1025, 0.9133], ["N", "1e", 0.5, 0.5, 0], ["N", "2i", 0.0421, 0.1018, 0.1408], ["N", "2i", 0.3266, 0.6272, 0.0529], ["H", "2i", 0.0358, 0.4293, 0.0964], ["H", "2i", 0.1077, 0.1093, 0.5351], ["H", "2i", 0.0795, 0.4223, 0.2972], ["H", "2i", 0.3409, 0.3257, 0.4692], ["H", "2i", 0.3333, 0.1805, 0.0942], ["H", "2i", 0.36, 0.1476, 0.3002], ["H", "2i", 0.4513, 0.319, 0.8252], ["H", "2i", 0.5155, 0.4285, 0.6155]], "relaxed_in": "r²SCAN+rVV10", "starting_structure": "a measured one from the Crystallography Open Database"}, "ground_state": {"method": "r²SCAN+rVV10", "program": "dft", "energy_above_hull_meV_per_atom": 254, "magnetic_order": "antiferromagnetic"}, "notes_on_the_results": {"notes": ["In the calculated order, spins are opposed in all of the Mn–Mn pairs at 6.23 Å and in all at 6.45 Å. The real crystal's pattern can be another.", "It isn't an altermagnet, since a translation takes one spin's atoms to the other's, which makes the two spins' bands the same at every k-point. None of the orders that were searched is one.", "The remaining notes are on the crystal's structure and ground state.", "Its volume ends 6% smaller than in the measured structure from which it began. The calculation leaves out thermal and zero-point expansion."]}}